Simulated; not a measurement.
{"formula": "TaCl5", "space_group": "C2/m", "property": "relaxed structure and ground state", "method": {"name": "vdW-DF3-opt2", "program": "VASP 6.6.1", "in_general": "The crystal is relaxed with density functional theory in VASP, a plane-wave PAW code, using vdW-DF3-opt2, a nonlocal van der Waals functional, with spin. DFT starts from a learned potential's guess (PET-MAD or PET-OMat) where that lies near the starting structure, and from the starting structure too where the guess goes far. A few collinear magnetic orders are tried wherever a moment survives, and the relaxation keeps the starting symmetry unless such an order lowers it. All this is at 0 K, for perfectly ordered crystals, without zero-point energy, spin–orbit coupling or a Hubbard U. VASP gives the energies, forces and stresses, and our own optimiser moves the atoms and the cell, with the stress corrected for the finite cutoff."}, "values": {"volume_Å3_per_atom": 25.74, "density_g_per_cm3": 3.85, "formation_energy_eV_per_atom": -1.545, "band_gap_eV": 2.63, "least_direct_gap_eV": 2.66, "magnetic_order": "none"}, "structure": {"cell": {"a": 18.185, "b": 17.688, "c": 5.762, "beta": 90.48}, "sites": [["Ta", "4g", 0, 0.1108, 0], ["Ta", "8j", 0.1667, 0.3891, 0.4858], ["Cl", "4i", 0.0525, 0, 0.2303], ["Cl", "4i", 0.2809, 0, 0.7416], ["Cl", "4i", 0.3858, 0, 0.2874], ["Cl", "8j", 0.0564, 0.1927, 0.247], ["Cl", "8j", 0.064, 0.4022, 0.2482], ["Cl", "8j", 0.1028, 0.0976, 0.7681], ["Cl", "8j", 0.1104, 0.3075, 0.7311], ["Cl", "8j", 0.2231, 0.3074, 0.2408], ["Cl", "8j", 0.2304, 0.0976, 0.2772]], "relaxed_in": "vdW-DF3-opt2", "starting_structure": "a measured one from the Crystallography Open Database", "before_relaxation": {"space_group": "C2/m", "cell": {"a": 18.278, "b": 17.766, "c": 5.85, "beta": 90.62}, "sites": [["Ta", "4g", 0, 0.1106, 0], ["Ta", "8j", 0.1667, 0.3893, 0.4772], ["Cl", "4i", 0.052, 0, 0.225], ["Cl", "4i", 0.2806, 0, 0.7446], ["Cl", "4i", 0.3858, 0, 0.3014], ["Cl", "8j", 0.056, 0.1915, 0.2408], ["Cl", "8j", 0.0651, 0.4019, 0.244], ["Cl", "8j", 0.1021, 0.0974, 0.7735], ["Cl", "8j", 0.1109, 0.3089, 0.7155], ["Cl", "8j", 0.2226, 0.3087, 0.2389], ["Cl", "8j", 0.2316, 0.0976, 0.2893]]}}, "measured": ["Measured at 193 K: a = 18.278 Å, b = 17.766 Å, c = 5.850 Å and β = 90.62° (Rabe and Müller, Zeitschrift für Kristallographie - New Crystal Structures 215, 1, 2000; COD 8101222). The relaxed volume is 2.4% smaller. In the measured cell, the relaxed fractional coordinates put every atom within 0.10 Å of its measured place."], "notes_on_the_results": {"notes": ["Relaxed TaCl₅: space group C2/m, 36 atoms in the primitive cell, 25.74 Å³ per atom, 3.85 g/cm³", "Neighbours: Ta1 and Ta2 have 6 Cl at 2.27 to 2.55 Å [TaCl₆ octahedron, uneven bonds, angles 79 to 101°]. Cl1, Cl2 and Cl3 have 2 Ta at 2.55 Å (101° apart). Cl4, Cl5, Cl6, Cl7, Cl8 and Cl9 have 1 Ta at 2.27 to 2.32 Å. The shortest Ta–Ta distance is 3.92 Å.", "The strongest bonds, judged by their lengths, form separate Ta₂Cl₁₀ groups, and the shortest contact between those is Cl–Cl at 3.53 Å.", "Formation energy: −1.545 eV per atom, from bcc Ta (space group Im-3m) and Cl₂ molecules.", "Magnetism: no moments survive from a start with parallel spins.", "Band gap (vdW-DF3-opt2): 2.63 eV, indirect, from Γ to the zone-boundary point k = (1, 0, 0). The least direct gap is 2.66 eV, at Γ. Here k is in the reciprocal axes of the conventional cell."]}, "run_times": {"this_calculation": ["The learned potential PET-MAD, first guess at the structure, which DFT may not use (36 atoms): 17 s on 4 vCPUs (AMD EPYC).", "VASP, vdW-DF3-opt2 single point (36 atoms, 4 k-points, spin-polarised, light settings): 2.1 min on 32 vCPUs (AMD EPYC).", "The learned potential PET-OMat, finite-difference Hessian to precondition DFT's relaxation, 2 runs (36 atoms): 11 to 13 s each on 4 vCPUs (AMD EPYC).", "VASP, vdW-DF3-opt2 relaxation, 2 runs (36 atoms): 13 min (4 k-points, 6 steps) and 20 min (24 k-points, 5 steps) on 32 vCPUs (Intel Xeon).", "VASP, vdW-DF3-opt2 single point with band energies (36 atoms, 12 k-points, bands at 61 k-points): 11 min on 32 vCPUs (Intel Xeon).", "Together these used 25 vCPU-hours."]}}